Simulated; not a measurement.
{"formula": "Ni6Pd5Pt", "space_group": "Immm", "property": "band gap", "method": {"name": "HSE06, without phonons or spin–orbit coupling", "program": "dft", "known_error": "In our tests HSE06 closed several narrow gaps, of up to 0.3 eV, and an optical one of 0.75 eV. A zero can also be false where the real crystal has a lower symmetry."}, "notes": ["The remaining notes are on the crystal's structure and ground state.", "r²SCAN can give a metal moments that are too large, or that the real one lacks, and can choose the wrong order."], "structure": {"cell": {"a": 3.81, "b": 7.136, "c": 11.423}, "sites": [["Ni", "4g", 0, 0.251, 0], ["Ni", "8l", 0, 0.2495, 0.3339], ["Pd", "2b", 0, 0.5, 0.5], ["Pd", "4i", 0, 0, 0.166], ["Pd", "4j", 0.5, 0, 0.3325], ["Pt", "2c", 0.5, 0.5, 0]], "relaxed_in": "r²SCAN", "starting_structure": "a calculated one from the Alexandria database"}, "values": {"band_gap_eV": 0.0}, "ground_state": {"method": "r²SCAN", "program": "dft", "energy_above_hull_meV_per_atom": 48, "band_gap_eV": 0.0, "band_gap_with_spin_orbit_eV": 0.0, "magnetic_order": "ferromagnetic"}, "notes_on_the_results": {"notes": ["Neither spin has a gap at the Fermi level in HSE06.", "HSE06's result is from a start with a U on the d or f orbitals (but none in the result), which ends 2 meV per atom below the usual start, with no atom moved."]}, "run_times": {"this_property": ["HSE06 single point with band energies, 2 runs (12 atoms, 128 k-points, bands at 11 k-points, spin-polarised): 2.0 to 3.1 min each on 16 vCPUs (AMD EPYC).", "HSE06 single point (12 atoms, 128 k-points, spin-polarised): 82 s on 16 vCPUs (AMD EPYC).", "Together these used 1.7 vCPU-hours."]}}